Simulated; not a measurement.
{"formula": "U2Ti", "space_group": "P6/mmm", "property": "surface energy and work function", "of": {"face": "(1 0 -1 1)", "termination": "U, with Ti at 0.38 Å beneath it as cut"}, "method": {"name": "r²SCAN on a slab", "program": "dft", "known_error": "In our r²SCAN tests, work functions were 0.2 eV too low on average and up to 0.7 (37 faces of 16 crystals), and five elements' mean surface energies within 21% of measurement; compounds' are untested."}, "notes": ["The slab has no spin, so any moment that U would take up at the face is left out.", "The surface stress is rough: in our test on one face of a metal, it went from 0.8 to 1.9 N/m with the mesh and the thickness.", "The slab is bare and stoichiometric. A learned potential (PET-OMat) chose its cut and starting positions, from which r²SCAN relaxed it. A reconstruction may have been missed, and no other thickness was tried.", "The values leave out spin–orbit coupling.", "The remaining notes are on the crystal's structure and ground state.", "DFT can miss strong correlation in the 5f bands of uranium, so the real states at the Fermi level may be quite different."], "caution": "Some of these results are doubtful; see the notes after them.", "structure": {"cell": {"a": 4.749, "c": 2.784}, "sites": [["U", "2c", "1/3", "2/3", 0], ["Ti", "1b", 0, 0, 0.5]], "relaxed_in": "r²SCAN", "starting_structure": "a measured one from the Crystallography Open Database", "slab": {"atoms": 21, "thickness_A": 16.1, "surface_cell": {"a": 4.75, "b": 5.51, "gamma": 64.4}}}, "values": {"surface_energy_J_per_m2": 2.02, "work_function_eV": 3.77, "tensile_surface_stress_averaged_over_directions_N_per_m": 1.9, "outer_atoms_move_out_from_slab_middle_A": {"U": -0.11}}, "ground_state": {"method": "r²SCAN", "program": "dft", "energy_above_hull_meV_per_atom": 0, "magnetic_order": "none"}, "notes_on_the_results": {"notes": ["Those differ slightly, which adds to the error of any difference between the runs, and can by itself fail a check.", "The cut breaks 25.4 U–Ti (3.08 Å), 12.7 U–U (2.74 to 2.78 Å) and 4.2 Ti–Ti (2.78 Å) bonds per nm², for the two new faces together.", "The remaining notes are on the crystal's structure and ground state.", "Its volume ends 5% smaller than in the measured structure from which it began, which is beyond the usual error."]}, "run_times": {"this_property": ["The learned potential PET-OMat, first guess at the structure, which DFT may not use (3 atoms): 7 s on 4 vCPUs (Intel Xeon).", "The learned potential PET-OMat, screening and relaxations of candidate slabs, 3 runs (at most 112 atoms): from 20 s (1 face) to 72 s (11 faces) on 16 vCPUs (AMD EPYC), summing to 1.9 min.", "r²SCAN relaxation in a fixed cell (21 atoms, 64 k-points, cell with vacuum, 6 steps): 9.4 min on 4 vCPUs (AMD EPYC 9R45).", "r²SCAN relaxation in a fixed cell (36 atoms, 40 k-points, cell with vacuum, 5 steps): 14 min on 16 vCPUs (Intel Xeon).", "r²SCAN single point, 3 runs: from 19 s (6 atoms, 2,016 k-points) to 3.7 min (36 atoms, 84 k-points, cell with vacuum) on 16 vCPUs (AMD EPYC), summing to 6.7 min.", "r²SCAN single point (3 atoms, 4,176 k-points): 1.9 min on 4 vCPUs (Intel Xeon Platinum 8488C).", "r²SCAN relaxation in a fixed cell, 3 runs (cell with vacuum): from 18 s (12 atoms, 104 k-points, 4 steps) to 53 s (24 atoms, 52 k-points, 4 steps) on 16 vCPUs (AMD EPYC), summing to 97 s.", "r²SCAN single point, 3 runs: from 17 s (6 atoms, 1,920 k-points) to 51 s (24 atoms, 120 k-points, cell with vacuum) on 16 vCPUs (AMD EPYC), summing to 89 s.", "r²SCAN single point, 3 runs: from 13 s (3 atoms, 3,456 k-points) to 64 s (18 atoms, 144 k-points, cell with vacuum) on 4 vCPUs (AMD EPYC), summing to 2.1 min.", "Together these used 7.7 vCPU-hours.", "These runs were for 5 cuts of its faces together."]}}